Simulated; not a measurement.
{"formula": "InSb", "space_group": "F-43m", "property": "point defect", "of": {"defect": "interstitial W"}, "method": {"name": "r²SCAN+rVV10 supercell at one k-point, searched from several starting structures in PBEsol, corrected for its size, and set against HSE06's band edges", "program": "VASP 6.6.1, with our DFT code for the band edges and the permittivity, and pydefect 0.10.1 for the correction", "known_error": "Twenty-nine levels of Ti to Cu, nearly all in tetrahedral semiconductors, were 0.2 eV from measured ones on average, but both in gaps of over 3.5 eV were 0.8 too high; formation energies were 0.5 eV off for Schottky and Frenkel pairs, nearly all in halides, and a like calculation of neutral oxygen vacancies was 0.8 eV off; those tests had no 4d or 5d guest."}, "notes": ["Charges from +4 to −4 were calculated, in a supercell of 54 atoms whose images lie 13.8 Å apart. There, at one mean-value k-point, away from Γ, VASP relaxed 39 defect structures with PBEsol, and then, with r²SCAN+rVV10, the best at each charge that the defect held. A relaxation stops, often at its first step in the second functional, once it is predicted to gain under 4 meV more in the first or 8 meV in the second, and that gain is counted. One that runs out of steps may have up to 50 meV left. The size correction (after Kumagai and Oba) uses a static permittivity of 16.0, from our DFT code's perturbation theory with r²SCAN. That functional gives this crystal a direct gap of only 0.12 eV, so the permittivity is a rough one, from a coarse k-mesh that avoids the points of high symmetry.", "The band edges are HSE06's, by our DFT code, 0.4 eV apart. Aligned by the mean electrostatic potential, HSE06's valence-band top lies 0.13 eV below r²SCAN+rVV10's, and its conduction-band bottom 0.13 eV above r²SCAN+rVV10's, whose gap is 0.11 eV with the supercell's settings. Spin–orbit coupling is left out, and may narrow that gap by up to a few tenths of an eV. Unless it is said below, a deep level stays put while those edges move, so its depth changes by that edge's shift.", "Each charge's spin was chosen at a k-point that splits degenerate levels, and in PBEsol unless another came close there, so a higher one may be the true one. Only its likeliest places were calculated, so a lower one may have been missed. Only the nearest neighbours are listed, so longer bonds may be left out.", "Spin–orbit coupling is left out, though it is strong in the 5d shell of W, so any level or spin that involves that shell is less sure.", "The remaining notes are on the crystal's structure and ground state.", "With spin–orbit coupling a gap in r²SCAN+rVV10 is usually too narrow, so it needn't be nearer the real one than the gap without."], "caution": "Some of these results are doubtful; see the notes after them.", "values": {"stable_charges": null, "transition_levels": null, "formation_energy_with_fermi_level_at_valence_band_top_eV": null, "formation_energy_with_fermi_level_in_mid_gap_eV": null}, "structure": {"cell": {"a": 6.521}, "sites": [["In", "4a", 0, 0, 0], ["Sb", "4c", 0.25, 0.25, 0.25]], "relaxed_in": "r²SCAN+rVV10", "starting_structure": "a measured one from the Crystallography Open Database"}, "ground_state": {"method": "r²SCAN+rVV10", "program": "our DFT code", "energy_above_hull_meV_per_atom": 0, "magnetic_order": "none"}, "notes_on_the_results": {"notes": ["The defect's levels aren't settled, since at a charge of 0 and −4 the whole cell rearranged. Started from the same rearrangement, the perfect supercell gains nothing that matters in PBEsol, so the rearrangement is the defect's own, and reaches too far for this cell.", "The study goes on without counting those runs of the defect, so none of the numbers below is settled. That leaves no calculated state at a charge of −4, though one there may be stable. It may lie far lower, so any formation energy below may be far too high, and any charge beyond those that were calculated is a guess. As the Fermi level rises through the gap, the defect's charge goes from +3 to +2, then +1, then 0. (+3/+2) lies 0.03 eV above the valence-band top and 0.33 eV below the conduction-band bottom. (+2/+1) lies 0.35 eV above the valence-band top and 0.02 eV below the conduction-band bottom. (+1/0) isn't settled: at a charge of 0, a state that holds its electron may be missing. It isn't known whether the defect can turn negative.", "At a charge of +3, with three unpaired electrons and 89% of the atoms' spin on one W, it has 4 Sb at 2.74 to 2.81 Å and 3 In at 3.18 to 3.31 Å. At a charge of +2, with four unpaired electrons and 89% of the atoms' spin on one W, it has 4 In at 2.93 to 3.11 Å and 5 Sb at 2.99 to 3.14 Å. At a charge of +1, with three unpaired electrons and 86% of the atoms' spin on one W, it has 4 Sb at 2.74 to 2.80 Å and 5 In at 2.93 to 3.33 Å.", "Formation energy, not settled: 5.12 eV with the Fermi level in mid-gap (4.73 eV at the valence-band top and 5.47 eV or less at the conduction-band bottom), under the conditions of growth that favour the defect most, with a chemical potential, counted from the element at 0 K, of 0.00 eV for W, in equilibrium with elemental W.", "At a charge of 0, −2 and −4 at least one starting structure didn't settle, or rearranged the whole cell, and is left out. Where W has a partly filled d or f shell, its levels are less sure, since r²SCAN misplaces such a shell. The spin isn't settled, since with one unpaired electron the charge of +3 lies only about 0.13 eV higher than with three; and with two unpaired electrons the charge of +2 lies only about 0.07 eV higher than with four; and with one unpaired electron the charge of +1 lies only about 0.13 eV higher than with three. That near the valence-band top, and at so high a charge, (+3/+2) may not lie in the gap at all, given the error of the correction for the cell's size.", "These further numbers aren't settled. States at a charge of 0 and −4 aren't counted, since the whole cell rearranged. If they are counted, then by r²SCAN+rVV10's own states, at +4, +3, +2, +1, 0, −1, −2, −3 and −4, (+1/0) lies 0.01 eV inside the conduction band, the uncounted state at a charge of 0 misses being stable by 0.01 eV and the uncounted state at a charge of −4 misses being stable by 3.24 eV.", "No functional gave this defect settled charges or levels, so there are none to compare.", "The remaining notes are on the crystal's structure and ground state.", "In r²SCAN+rVV10, a gap as narrow as this crystal's is often half the real one, or less."]}, "run_times": {"this_property": ["Our DFT code, r²SCAN single point, 2 runs (2 atoms): 3 s (8×8×8 k-mesh) and 7 s (5×5×5 k-mesh) on 4 vCPUs (Intel Xeon).", "Our DFT code, r²SCAN single point with band energies, 4 runs (2 atoms, 7×7×7 k-mesh): from 4 s (bands at 4 k-points) to 12 s (bands at 2 k-points) on 4 vCPUs (Intel Xeon), summing to 30 s.", "Our DFT code, HSE06 single point (2 atoms, 6×6×6 k-mesh): 5 s on 16 vCPUs (Intel Xeon).", "Our DFT code, HSE06 single point with band energies, 3 runs (2 atoms, 6×6×6 k-mesh, bands at 2 k-points): 9 to 46 s each on 16 vCPUs (Intel Xeon), summing to 65 s.", "Our DFT code, r²SCAN DFPT permittivity and Born charges with their ground state (2 atoms, 5×5×5 k-mesh): 37 s on 4 vCPUs (Intel Xeon).", "Our DFT code, r²SCAN DFPT Γ-point phonons with their ground state (2 atoms, 5×5×5 k-mesh): 40 s on 4 vCPUs (Intel Xeon).", "pydefect, finite-size charge corrections, 46 runs: 2 to 4 s each on 4 vCPUs, summing to 1.7 min.", "Its runs, timed or not, include those on the perfect crystal, and any on an element, but not those behind its hull of competing phases."]}}